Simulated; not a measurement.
{"material": "amorphous SiO₂/largely crystalline HfO₂ with an oxide layer of 75% Tc and 25% Be", "family": "dipole layers between amorphous silica and largely crystalline hafnia", "design": {"dopant": "Be", "codopant": "Tc", "share": 75}, "added_cations_1e14_per_cm2": {"Be": 1.81, "Tc": 5.44}, "method": "Learned potentials made this structure. NEP89 quenched the two films, and PET-MAD relaxed them, and then, with every mass set to 25 u, melted the middle of the stack at 5000 K, held it at 3200 K for 4.5 ps, cooled it to 1400 K in 9 ps and then to 100 K, and relaxed it. r²SCAN at 500 eV (PAW, Γ point, dipole correction) then relaxed it for up to 12 steps, towards 0.12 eV/Å. Atoms tagged 0 stayed where the potentials put them, and those tagged 2 moved as one body. The undoped stacks' and crystalline oxides' values were calculated beforehand in the DFT code, with the same PAW files. A threshold shift is the vacuum step of a blank, which is the same stack with a layer of HfO₂, less this stack's. In trials with Tc alone, no chain of bonds joined the silica to the hafnia in 8 of 11 cells. The shift of such a cell is that of two separate faces with the oxide between them, and not of a bonded gate stack.", "check_against_measurements": "This method missed its check: for six elements, differences between mean shifts were 0.32 V off, where 0.25 was allowed and predicting no change gives 0.44. That supports a large change's direction, and not its size. The other quantities are unchecked. No measured shift was compared for Be. No measured shift was compared for Tc.", "limits": "There is no silicon channel, gate metal or fixed charge, and the layer was put at the interface by hand. The potentials have no explicit long-range electrostatics. PET-MAD's energies favour large dipoles more than r²SCAN's do, so it probably exaggerates differences between layers. The slab's free faces can set its gap. The melt's height is fixed by an assumed volume for each oxide, which the added thickness mostly repeats.", "note": "This is one small glass. Its step scatters from glass to glass by 0.6 to 1.2 V, depending on the layer, so only the mean of many is a prediction. A state's shares are as the DFT code divides it among the atoms, and another division would give other shares.", "zero_of_the_shifts": "The blank only adds HfO₂ to HfO₂, which should shift nothing, yet its vacuum step lies 0.26 ± 0.05 V from that of the stack with no layer, for an unknown cause. So the zero of these shifts is unsure by about that much, and those from the blank were mostly more negative than the measured ones.", "left_out_of_the_mean_because": "the gap was under 0.2 eV", "r2SCAN": {"vacuum_step_hafnia_less_silica_eV": 0.102, "slab_gap_eV": 0.039, "highest_filled_state_shares": {"O": 0.92, "Si": 0.0, "Hf": 0.04, "Be": 0.0, "Tc": 0.03}, "lowest_empty_state_shares": {"O": 0.52, "Si": 0.02, "Hf": 0.01, "Be": 0.0, "Tc": 0.46}, "threshold_shift_V": -1.519, "largest_force_left_eV_per_angstrom": 0.388, "dopants": {"Be": {"effective_coordination_number": 2.83, "oxygen_bond_angstrom": 1.526, "share_of_its_oxygens_on_Si": 0.67, "share_of_its_oxygens_on_Hf": 0.0}, "Tc": {"effective_coordination_number": 3.97, "oxygen_bond_angstrom": 1.723, "share_of_its_oxygens_on_Si": 0.16, "share_of_its_oxygens_on_Hf": 0.44}}, "Si_O_Si_bridges": 44, "oxygens_on_one_Si": 8, "O_O_bonds": 0}, "structure_from_the_learned_potentials": {"cell_angstrom": [10.5, 10.5, 31.0], "elements": "O O O O O O Si O O O O O Si Si O O Si O O Si O O Si Si O O O Si O Si Si O O O O O Si O O O Si O O Si Si Si O Si Si Si Si Si O O Si Si O O O O O Si O O Si O O O O O O O Hf O Hf Hf O Hf Hf Hf O Hf O O O O O O O Hf Hf O Hf Hf O O O O Hf O O O Hf O O O O Hf O O O O O Hf O O O Hf Hf Hf O Hf O O O Hf Hf O O O O O O O O O O Hf Hf O O O Hf O Be O O O O Be Tc Tc O O O O O O O Tc O O Tc Tc O O O O O O O O O O Tc", "tags": "1101110100001111010000111111010101100110101000101111100111111001100000012111212122221221212121112122112121121112211121111222212211221222212111221111111111111111111111111111111", "positions_angstrom": [[9.293, 1.12, 11.589], [3.903, 3.318, 12.012], [5.738, 10.232, 6.177], [3.104, 10.327, 18.141], [1.584, 5.019, 13.382], [4.668, 2.406, 9.638], [6.43, 6.566, 7.405], [9.54, 5.657, 13.542], [1.25, 0.537, 7.29], [0.655, 1.933, 5.169], [3.642, 8.702, 6.615], [6.142, 5.999, 8.927], [7.177, 4.461, 11.802], [4.819, 6.339, 9.802], [10.067, 1.34, 8.936], [4.092, 8.308, 16.586], [0.728, 7.141, 7.806], [2.204, 1.906, 9.33], [9.621, 7.134, 5.259], [8.644, 1.46, 8.144], [10.139, 5.967, 7.563], [3.02, 0.403, 5.497], [2.524, 6.393, 13.223], [6.325, 10.19, 12.944], [5.874, 8.639, 13.043], [6.82, 0.376, 11.557], [10.318, 7.228, 11.584], [0.127, 4.48, 13.81], [0.461, 9.756, 5.064], [6.35, 7.157, 12.398], [0.999, 1.764, 8.326], [2.372, 6.974, 11.69], [2.16, 6.698, 7.153], [1.047, 7.297, 9.355], [7.525, 2.893, 12.149], [4.944, 6.432, 6.69], [1.363, 0.512, 5.673], [7.794, 2.01, 9.521], [6.573, 5.559, 12.896], [7.773, 0.113, 7.918], [3.664, 1.177, 9.404], [8.379, 9.39, 5.747], [2.839, 9.776, 13.055], [7.14, 9.61, 6.804], [4.124, 10.233, 6.554], [3.674, 7.267, 7.326], [6.064, 4.242, 10.697], [10.28, 2.947, 6.154], [1.18, 7.708, 10.886], [9.094, 6.415, 12.159], [2.309, 10.364, 11.695], [7.823, 1.636, 11.115], [3.856, 5.032, 9.953], [0.056, 8.493, 7.21], [9.87, 8.713, 5.758], [4.541, 3.704, 10.615], [1.411, 1.203, 12.002], [1.314, 9.315, 10.947], [3.937, 5.676, 13.405], [5.135, 0.666, 13.544], [10.358, 3.181, 12.878], [9.252, 5.818, 6.207], [8.962, 2.128, 6.692], [5.374, 7.075, 11.129], [10.476, 1.622, 12.547], [9.746, 4.379, 5.563], [3.961, 7.389, 8.921], [6.796, 8.162, 7.468], [7.65, 5.815, 6.612], [4.055, 0.388, 8.048], [0.745, 3.134, 7.47], [3.55, 0.207, 10.692], [5.193, 6.64, 24.406], [6.244, 3.92, 17.619], [1.545, 7.386, 19.728], [9.344, 1.541, 18.657], [5.192, 2.756, 25.879], [7.143, 2.424, 21.625], [3.443, 4.052, 25.509], [3.336, 9.16, 21.853], [1.693, 2.756, 25.881], [6.944, 9.303, 25.507], [10.443, 0.273, 24.121], [6.943, 2.802, 23.925], [10.29, 7.51, 20.734], [5.195, 8.008, 25.877], [5.193, 10.448, 25.931], [6.738, 8.29, 19.773], [3.441, 2.801, 23.924], [10.426, 9.317, 21.771], [3.443, 9.302, 25.507], [8.555, 3.886, 21.578], [6.941, 4.052, 25.509], [9.408, 5.637, 20.903], [1.615, 9.692, 22.719], [6.373, 9.633, 17.257], [3.443, 0.274, 24.117], [8.018, 7.471, 17.464], [8.691, 6.638, 24.407], [10.446, 8.052, 23.92], [2.757, 5.812, 19.298], [8.454, 9.412, 21.951], [10.443, 9.3, 25.508], [0.196, 2.735, 19.665], [3.444, 5.524, 24.12], [0.542, 4.549, 21.434], [5.293, 9.416, 22.181], [1.692, 6.638, 24.405], [7.948, 5.356, 19.36], [10.324, 0.656, 20.687], [9.495, 9.146, 15.623], [8.693, 8.007, 25.878], [8.692, 10.449, 25.936], [6.866, 8.297, 21.907], [7.728, 1.853, 19.802], [5.331, 1.768, 22.267], [10.444, 2.8, 23.927], [1.635, 0.785, 19.611], [10.275, 2.584, 21.768], [3.52, 2.308, 21.652], [3.228, 4.286, 21.319], [5.194, 1.389, 24.406], [3.444, 8.051, 23.922], [1.693, 5.198, 25.932], [5.192, 5.198, 25.934], [1.739, 4.183, 19.766], [1.693, 1.388, 24.408], [8.694, 2.757, 25.882], [3.587, 3.094, 14.498], [8.69, 1.479, 22.389], [8.689, 5.198, 25.935], [6.942, 5.524, 24.119], [2.222, 6.961, 21.884], [6.946, 8.052, 23.921], [1.692, 8.006, 25.876], [6.945, 0.276, 24.119], [1.694, 10.447, 25.934], [3.889, 6.17, 21.079], [10.442, 4.052, 25.511], [0.038, 3.955, 15.344], [5.4, 6.66, 22.231], [8.763, 9.932, 18.608], [8.695, 1.389, 24.41], [10.441, 5.524, 24.121], [2.311, 8.967, 14.168], [6.287, 2.808, 14.963], [8.368, 6.649, 22.24], [8.653, 1.213, 16.448], [3.608, 8.01, 20.162], [3.625, 4.188, 13.214], [6.356, 4.713, 19.091], [8.984, 0.15, 15.134], [1.633, 4.172, 17.46], [7.528, 10.449, 14.074], [7.937, 7.549, 12.287], [5.83, 3.748, 20.445], [1.64, 1.935, 22.253], [1.568, 8.015, 17.7], [0.549, 0.729, 17.964], [2.698, 9.135, 16.987], [2.084, 7.499, 14.288], [2.822, 2.484, 19.627], [4.859, 1.961, 14.799], [0.01, 4.675, 17.111], [4.531, 1.202, 16.251], [10.179, 6.214, 16.551], [0.16, 5.532, 19.027], [5.299, 6.046, 19.112], [8.512, 5.205, 11.222], [1.405, 9.323, 20.159], [10.248, 0.815, 14.018], [9.248, 3.56, 17.641], [3.348, 0.426, 20.881], [2.044, 9.824, 15.53], [7.453, 8.833, 18.273]]}, "structure_after_r2SCAN": {"cell_angstrom": [10.5, 10.5, 31.0], "elements": "O O O O O O Si O O O O O Si Si O O Si O O Si O O Si Si O O O Si O Si Si O O O O O Si O O O Si O O Si Si Si O Si Si Si Si Si O O Si Si O O O O O Si O O Si O O O O O O O Hf O Hf Hf O Hf Hf Hf O Hf O O O O O O O Hf Hf O Hf Hf O O O O Hf O O O Hf O O O O Hf O O O O O Hf O O O Hf Hf Hf O Hf O O O Hf Hf O O O O O O O O O O Hf Hf O O O Hf O Be O O O O Be Tc Tc O O O O O O O Tc O O Tc Tc O O O O O O O O O O Tc", "tags": "1101110100001111010000111111010101100110101000101111100111111001100000012111212122221221212121112122112121121112211121111222212211221222212111221111111111111111111111111111111", "positions_angstrom": [[9.438, 1.098, 11.651], [4.365, 3.367, 12.07], [5.738, 10.232, 6.177], [3.45, 10.136, 18.245], [1.688, 5.087, 13.494], [4.692, 2.416, 9.579], [6.43, 6.566, 7.405], [9.617, 5.584, 13.589], [1.25, 0.537, 7.29], [0.655, 1.933, 5.169], [3.642, 8.702, 6.615], [6.142, 5.999, 8.927], [7.327, 4.359, 11.694], [4.842, 6.37, 9.814], [10.071, 1.332, 8.924], [4.48, 8.058, 16.769], [0.728, 7.141, 7.806], [2.209, 1.898, 9.326], [9.621, 7.134, 5.259], [8.644, 1.46, 8.144], [10.139, 5.967, 7.563], [3.02, 0.403, 5.497], [2.664, 6.372, 13.212], [6.594, 10.002, 13.1], [5.985, 8.504, 13.15], [6.998, 0.256, 11.718], [10.401, 7.218, 11.657], [0.269, 4.465, 13.887], [0.461, 9.756, 5.064], [6.394, 7.041, 12.417], [0.999, 1.764, 8.326], [2.454, 6.864, 11.642], [2.16, 6.698, 7.153], [1.026, 7.318, 9.365], [7.602, 2.816, 12.167], [4.944, 6.432, 6.69], [1.363, 0.512, 5.673], [7.838, 1.915, 9.595], [6.602, 5.392, 12.784], [7.773, 0.113, 7.918], [3.679, 1.194, 9.387], [8.379, 9.39, 5.747], [3.116, 9.858, 13.068], [7.14, 9.61, 6.804], [4.124, 10.233, 6.554], [3.674, 7.267, 7.326], [6.326, 4.134, 10.483], [10.28, 2.947, 6.154], [1.257, 7.662, 10.913], [9.21, 6.33, 12.2], [2.472, 10.343, 11.72], [7.939, 1.534, 11.183], [3.991, 5.008, 10.018], [0.056, 8.493, 7.21], [9.87, 8.713, 5.758], [4.77, 3.686, 10.571], [1.558, 1.183, 11.99], [1.462, 9.258, 11.048], [4.148, 5.799, 13.383], [5.61, 0.535, 13.949], [10.53, 3.177, 12.909], [9.252, 5.818, 6.207], [8.962, 2.128, 6.692], [5.442, 7.095, 11.125], [10.648, 1.628, 12.564], [9.746, 4.379, 5.563], [3.961, 7.389, 8.921], [6.796, 8.162, 7.468], [7.65, 5.815, 6.612], [4.055, 0.388, 8.048], [0.745, 3.134, 7.47], [3.644, 0.209, 10.655], [5.411, 6.444, 24.434], [6.484, 3.976, 17.488], [1.782, 7.23, 19.751], [9.594, 1.186, 18.807], [5.41, 2.56, 25.907], [7.367, 2.177, 21.608], [3.66, 3.856, 25.537], [3.565, 8.939, 21.928], [1.911, 2.561, 25.91], [7.162, 9.107, 25.535], [10.661, 0.078, 24.149], [7.16, 2.607, 23.953], [10.543, 7.273, 20.771], [5.413, 7.812, 25.905], [5.41, 10.253, 25.959], [6.994, 7.967, 19.803], [3.658, 2.606, 23.952], [10.637, 9.077, 21.827], [3.66, 9.107, 25.535], [8.758, 3.656, 21.487], [7.158, 3.856, 25.537], [9.607, 5.429, 20.936], [1.828, 9.485, 22.776], [6.338, 9.923, 17.835], [3.66, 0.079, 24.146], [7.663, 7.643, 17.097], [8.908, 6.443, 24.435], [10.664, 7.857, 23.949], [2.911, 5.614, 19.318], [8.669, 9.187, 21.957], [10.661, 9.104, 25.536], [0.447, 2.472, 19.71], [3.662, 5.329, 24.148], [0.763, 4.341, 21.432], [5.525, 9.222, 22.194], [1.91, 6.443, 24.433], [8.13, 5.322, 19.358], [10.513, 0.416, 20.682], [10.133, 8.931, 15.513], [8.911, 7.812, 25.906], [8.91, 10.253, 25.964], [7.073, 8.077, 21.947], [7.916, 1.468, 19.836], [5.551, 1.599, 22.28], [10.661, 2.604, 23.955], [1.895, 0.571, 19.656], [10.504, 2.392, 21.816], [3.732, 2.106, 21.703], [3.46, 4.068, 21.308], [5.412, 1.193, 24.435], [3.662, 7.856, 23.95], [1.91, 5.002, 25.96], [5.41, 5.003, 25.962], [1.963, 3.94, 19.754], [1.91, 1.193, 24.437], [8.912, 2.562, 25.91], [4.741, 3.379, 14.569], [8.917, 1.286, 22.411], [8.907, 5.002, 25.963], [7.159, 5.329, 24.148], [2.452, 6.772, 21.93], [7.164, 7.857, 23.95], [1.91, 7.811, 25.904], [7.163, 0.081, 24.147], [1.911, 10.252, 25.963], [4.092, 5.956, 21.108], [10.659, 3.857, 25.539], [0.188, 3.897, 15.396], [5.608, 6.452, 22.248], [8.989, 9.581, 18.61], [8.912, 1.194, 24.438], [10.658, 5.329, 24.149], [2.706, 8.99, 14.194], [7.284, 2.437, 15.173], [8.586, 6.43, 22.27], [8.962, 0.751, 16.49], [3.813, 7.807, 20.197], [4.452, 4.33, 13.238], [6.567, 4.634, 19.029], [9.399, -0.142, 15.115], [1.705, 3.955, 17.484], [7.966, 9.988, 14.078], [7.986, 7.396, 12.305], [6.145, 3.523, 20.293], [1.848, 1.709, 22.267], [1.862, 7.874, 17.705], [0.806, 0.445, 18.008], [3.099, 8.941, 17.085], [2.32, 7.558, 14.22], [3.075, 2.261, 19.645], [5.67, 1.999, 15.055], [0.039, 4.437, 17.244], [5.119, 1.53, 16.548], [9.938, 5.92, 16.74], [0.286, 5.24, 19.031], [5.425, 5.884, 19.175], [8.69, 5.115, 11.229], [1.636, 9.129, 20.241], [10.491, 0.806, 14.05], [9.396, 3.188, 17.721], [3.565, 0.211, 20.962], [2.601, 9.736, 15.615], [7.469, 8.776, 18.332]]}, "run_times": ["melt and quench of 2 cells with the learned potential PET-MAD, 64 runs (175 atoms): 2,237 to 7,540 s each on 4 vCPUs (AMD EPYC, Intel Xeon).", "r²SCAN relaxation, 126 runs (175 atoms): 213 to 1,659 s each on 16 vCPUs (AMD EPYC, Intel Xeon).", "HSE06 single point, 3 runs (175 atoms): 982 to 1,616 s each on 16 vCPUs (AMD EPYC, Intel Xeon)."]}